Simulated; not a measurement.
{"formula": "Cu2HgSiS4", "space_group": "Pmn2_1", "property": "point defect", "of": {"defect": "Hg on Cu's site"}, "method": {"name": "r²SCAN supercell at one k-point, searched from several starting structures in PBEsol, corrected for its size, and set against HSE06's band edges", "program": "VASP 6.6.1, with our DFT code for the band edges and the permittivity, and pydefect 0.10.1 for the correction", "known_error": "This sort of defect wasn't checked systematically, but donors' levels deeper than 0.1 eV were 0.4 eV from measured ones on average, and anion vacancies' 0.6 eV; formation energies were 0.5 eV off for Schottky and Frenkel pairs, nearly all in halides, and a like calculation of neutral oxygen vacancies was 0.8 eV off."}, "notes": ["Charges from +1 to −1 were calculated, in a supercell of 64 atoms whose images lie 11.8 Å apart. There, at one mean-value k-point, away from Γ, VASP relaxed ten defect structures with PBEsol, and then, with r²SCAN, the best at each charge that the defect held. A relaxation stops, often at its first step in the second functional, once it is predicted to gain under 4 meV more in the first or 8 meV in the second, and that gain is counted. One that runs out of steps may have up to 50 meV left. The size correction (after Kumagai and Oba) uses a static permittivity of 10.2 to 15.0 by axis.", "The remaining notes are on the crystal's structure and ground state.", "r²SCAN puts Cu's and Ag's filled d levels too high, so such a compound's gap is typically 0.6 to 1.1 eV too narrow, and can close."], "caution": "Some of these results are doubtful; see the notes after them.", "structure": {"cell": {"a": 7.609, "b": 6.447, "c": 6.266}, "sites": [["Cu", "4b", 0.2489, 0.1734, 0], ["Hg", "2a", 0, 0.3478, 0.4948], ["Si", "2a", 0, 0.6813, 0.0055], ["S", "2a", 0, 0.3576, 0.0893], ["S", "2a", 0, 0.7116, 0.6647], ["S", "4b", 0.2228, 0.8407, 0.1362]], "relaxed_in": "r²SCAN", "starting_structure": "a calculated one from the Materials Project"}, "values": {"host_band_gap_eV": 1.64, "stable_charges": [1, -1], "further_charges_may_be_stable": true, "transition_levels": [{"charges": "+1/-1", "above_valence_band_eV": 1.59, "below_conduction_band_eV": 0.05}], "formation_energy_with_fermi_level_at_valence_band_top_eV": {"+1": -0.19, "-1": 2.99}, "formation_energy_with_fermi_level_in_mid_gap_eV": 0.63, "growth_for_these_energies": {"favours_the_defect": "most", "chemical_potentials_from_elements_at_0_K_eV": {"Hg": 0.0, "Cu": -0.36}, "in_equilibrium_with": ["elemental Hg", "solid HgS from the Materials Project", "solid SiS₂ from the Materials Project"]}, "opposite_growth": {"chemical_potentials_from_elements_at_0_K_eV": {"Hg": 0.0, "Cu": -0.34}, "in_equilibrium_with": ["solid Cu₃SiS₄ from Alexandria"], "adds_to_formation_energy_eV": 0.02}}, "ground_state": {"method": "r²SCAN", "program": "our DFT code", "energy_above_hull_meV_per_atom": 0, "magnetic_order": "none"}, "notes_on_the_results": {"notes": ["Aligned by the mean electrostatic potential, HSE06's valence-band top lies 0.72 eV below r²SCAN's, and its conduction-band bottom 0.17 eV above r²SCAN's, whose gap is 0.75 eV with the supercell's settings. These values leave out spin–orbit coupling, which hardly changes the ground state's gap. Unless it is said below, a deep level stays put while those edges move, so its depth changes by that edge's shift.", "The level (+1/−1) takes more than one electron at once, but there the charge 0 lies 0.03 eV higher by a hydrogen-like estimate, so near that a negative U isn't shown.", "At a charge of +1, it has 4 S at 2.51 to 2.56 Å, where Cu had 4 S at 2.30 Å. At a charge of −1, it has 3 S at 2.57 to 2.64 Å and 1 Hg at 2.61 Å, where Cu had 4 S at 2.30 Å, and lies 1.3 Å off the site, and one S atom has moved 0.8 Å off its site.", "With the Fermi level less than 0.19 eV above the valence-band top its energy is below zero, so it would form until it had pushed the Fermi level back.", "The level (+1/−1) lies so near the conduction-band bottom that the charge −1 may not be stable. Only the nearest neighbours are listed, so longer bonds may be left out."]}, "run_times": {"this_property": ["Our DFT code, r²SCAN single point (16 atoms, 36 k-points): 13 s on 4 vCPUs (AMD EPYC).", "Our DFT code, HSE06 single point with band energies (16 atoms, 54 k-points, bands at 2 k-points): 2.4 min on 16 vCPUs (AMD EPYC).", "Our DFT code, r²SCAN single point with band energies (16 atoms, 64 k-points, bands at 4 k-points): 13 s on 4 vCPUs (AMD EPYC).", "Our DFT code, r²SCAN DFPT Γ-point phonons, permittivity and Born charges with their ground state (16 atoms, 120 k-points, 504-point k-mesh for the density and further k-points of its own for the field's response): 3.1 min on 16 vCPUs (AMD EPYC).", "pydefect, finite-size charge corrections, 12 runs: 2 to 3 s each on 4 vCPUs (Intel Xeon), summing to 26 s.", "Its runs, timed or not, include those on the perfect crystal, and any on an element, but not those behind its hull of competing phases."]}}